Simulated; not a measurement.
{"formula": "Mg2ScUO6", "space_group": "R3", "property": "refractive index and optical absorption", "method": {"name": "r²SCAN+U by independent particles, moved to HSE06's gap, without excitons, local fields, phonons or spin–orbit coupling", "program": "dft", "known_error": "We have no test on magnets, and in our tests on 54 other crystals with direct gaps over 1.2 eV, it missed the refractive index measured below the gap by 3% on average."}, "notes": ["In a magnet one shift for all transitions is crude, and those within an ion's own shell, which colour many such crystals, are missing. With uranium, spin–orbit coupling could lower the edge by anything from almost nothing to about 1.2 eV, and no value from this spectrum is corrected for that. If p, d or f levels of uranium form a band edge, spin–orbit coupling mixes them, which can brighten a weak or forbidden transition, though not one that parity forbids. r²SCAN+U misplaces the f levels of uranium, so the transitions from or to them are unreliable.", "Spin–orbit coupling, which is left out, splits a partly filled f shell, and may change the gap and this spectrum markedly.", "The onsets share the error of HSE06's gap. We have no test on such magnets, and in our tests on four magnetic dioxides of actinides HSE06 missed the measured gap by 0.3 eV on average.", "Coordinates of k are in the reciprocal axes of the conventional cell.", "The remaining notes are on the crystal's structure and ground state.", "The ground state's moments on uranium are the spins alone, without the orbital moments that spin–orbit coupling brings. The real moments on uranium, and their order, may be quite different, or they may vanish.", "In our tests on UO₂, CeO₂ and CeF₃, the gap in r²SCAN+U was about 1 to 3 eV too narrow (against the measured gaps in Chen and Kaltsoyannis, J. Phys. Chem. C 126, 11426, 2022; Lukens et al., Chemical Science, 2023; and Itoh et al., Journal of Luminescence, 2009).", "With spin–orbit coupling a gap in r²SCAN+U is usually too narrow, so it needn't be nearer the real one than the gap without.", "r²SCAN+U can choose the wrong magnetic order, or give one to a crystal that really has none."], "caution": "The crystal's structure or ground state is in some doubt; see the notes after the results.", "values": {"refractive_index_at_long_wavelengths": 1.97, "electronic_permittivity": 3.88, "refractive_index_at_589_nm": 2.01, "refractive_index_at_589_nm_by_polarisation": {"across c": 2.01, "along c": 2.0}, "birefringence_at_long_wavelengths": 0.005, "birefringence_at_589_nm": 0.004, "abbe_number": 35, "onset_of_direct_absorption_at_1_per_μm_eV": 4.08, "onset_above_band_gap_eV": 0.06, "onset_of_direct_absorption_at_10_per_μm_eV": 5.6, "direct_absorption_at_589_nm_per_μm": 0, "efficiency_of_an_ideal_solar_cell_0.5_μm_thick_by_direct_absorption_percent": 0.0}, "structure": {"cell": {"a": 5.358, "c": 14.339}, "sites": [["Mg", "3a", 0, 0, 0], ["Mg", "3a", 0, 0, 0.498], ["Sc", "3a", 0, 0, 0.2084], ["U", "3a", 0, 0, 0.7078], ["O", "9b", 0.0102, 0.3026, 0.1065], ["O", "9b", 0.0296, 0.6648, 0.2729]], "relaxed_in": "r²SCAN+U (U = 1 eV on uranium)", "starting_structure": "a calculated one from the Alexandria database"}, "ground_state": {"method": "r²SCAN+U", "program": "dft", "energy_above_hull_meV_per_atom": 37, "magnetic_order": "ferromagnetic", "kind_of_order_is_decided_in_this_method": false}, "notes_on_the_results": {"notes": ["Every transition is moved up by 1.35 eV, which makes the least direct gap 4.04 eV, as in HSE06. That is also its band gap, to within 0.02 eV.", "The transition across r²SCAN+U's least direct gap, at a point near k = (0.58, −0.12, 0.08), is forbidden or nearly so: its Kane energy 2|p|²/m is under 0.01 eV. No transition at that point up to 3.0 eV higher has a mean Kane energy of 1 eV.", "The polarisations' onsets lie close together: their spread, from where one reaches 1 per μm to where all do, is 0.01 eV.", "Up to 11 eV, the mean ε₂, smoothed by 0.1 eV, has peaks of 0.19 at 4.3 eV, 4.5 at 6.3 eV, 4.2 at 7.9 eV and 4.2 at 9.6 eV.", "The remaining notes are on the crystal's structure and ground state.", "The magnetic order is undecided, since the lowest states are too close to rank with confidence.", "The gap depends on the order: in r²SCAN+U and on the same k-points, another state, with opposed spins and no net moment, has a gap that is 0.09 eV wider."]}, "run_times": {"this_property": ["HSE06 single point with band energies, 2 runs (10 atoms, 4×4×4 k-mesh, bands at 5 k-points, spin-polarised): 54 s to 2.0 min each on 16 vCPUs.", "PBEsol+U single point, 2 runs (10 atoms, 25 k-points, spin-polarised): 5 to 7 s each on 4 vCPUs (Intel Xeon).", "PBEsol+U search for the lowest filling of the orbitals (10 atoms, 25 k-points, spin-polarised, light settings): 7 s on 4 vCPUs (Intel Xeon).", "r²SCAN+U single point with independent-particle optics, 2 runs (10 atoms, 392 k-points, spin-polarised): 35 s (1 k-point for the optics, 33 empty bands) and 4.0 min (45 empty bands, k·p interpolation between the k-points) on 16 vCPUs (Intel Xeon).", "Together these used 2.0 vCPU-hours."]}}